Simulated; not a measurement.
{"formula": "Ca4P6N12S", "space_group": "I-43m", "property": "Seebeck coefficient against doping and temperature", "of": {"carriers": "electrons"}, "method": {"name": "Boltzmann equation at a constant relaxation time, on HSE06's bands with spin–orbit coupling, as our own script fitted them to its levels and r²SCAN's", "program": "The DFT code and BoltzTraP2 26.3.1", "known_error": "In our only tests with gaps over 1 eV in r²SCAN, on three oxides and TiCoSb, whose gaps reach 2.2 eV, it fell short of all 14 measured coefficients, typically by a third."}, "notes": ["BoltzTraP2 interpolated the bands from 43 k-points that symmetry leaves distinct, and misses further points near the edges by about 2 meV.", "Each mass is that of one parabolic band with as many electrons and the same conductivity or Seebeck coefficient.", "While one sign of carrier conducts, the coefficient depends on how the relaxation time changes with energy, and not on its length. The second set of values has scattering in proportion to the density of states, which in doped crystals missed measurements by more, nearly always falling short, and sometimes had the wrong sign.", "Doping only moves the Fermi level in the static crystal's bands, which is crude at 10²¹ per cm³. Phonon drag and polarons are left out, and whether the crystal can be so doped or so heated isn't calculated.", "The remaining notes are on the crystal's structure and ground state.", "The gap in r²SCAN is typically 20 to 30% too narrow, by our tests."], "caution": "Some of these results are doubtful; see the notes after them.", "structure": {"cell": {"a": 8.662}, "sites": [["Ca", "8c", 0.1802, 0.1802, 0.1802], ["P", "12d", 0.25, 0.5, 0], ["N", "24g", 0.1503, 0.1503, 0.4497], ["S", "2a", 0, 0, 0]], "relaxed_in": "r²SCAN", "starting_structure": "a guess, made by putting other elements into another crystal's structure, and relaxing or resizing it with learned potentials"}, "values": {"net_doping_per_cm3": [1e+18, 1e+19, 1e+20, 1e+21], "seebeck_coefficient_microvolt_per_K": {"300 K": [-413, -224, -71, null], "600 K": [-513, -318, -149, -43], "900 K": [-579, -382, -201, -72]}, "seebeck_coefficient_with_scattering_by_density_of_states_microvolt_per_K": {"300 K": [-358, -175, -38, null], "600 K": [-461, -268, -117, 49], "900 K": [-530, -335, -164, 4]}, "conductivity_over_relaxation_time_1e18_per_ohm_m_s": {"300 K": [0.051, 0.5, 4.7, null], "600 K": [0.049, 0.49, 4.8, 38], "900 K": [0.048, 0.48, 4.8, 32]}, "fermi_level_above_the_conduction_band_bottom_eV": {"300 K": [-0.06, 0.01, 0.14, null], "600 K": [-0.17, -0.05, 0.12, 0.46], "900 K": [-0.31, -0.13, 0.08, 0.4]}, "conductivity_mass_in_electron_masses": {"300 K": [0.55, 0.56, 0.59, null], "600 K": [0.57, 0.57, 0.58, 0.75], "900 K": [0.58, 0.59, 0.59, 0.89]}, "seebeck_mass_in_electron_masses": {"300 K": [0.53, 0.55, 0.52, null], "600 K": [0.58, 0.59, 0.65, 0.72], "900 K": [0.65, 0.65, 0.69, 0.83]}, "highest_power_factor_over_relaxation_time_1e10_W_per_m_K2_s": {"300 K": 5.9, "600 K": 14, "900 K": 23}, "doping_at_that_power_factor_per_cm3": {"300 K": 3e+20, "600 K": 3e+20, "900 K": 3e+20}, "seebeck_coefficient_at_that_power_factor_microvolt_per_K": {"300 K": -64, "600 K": -101, "900 K": -133}, "with_a_coefficient_of_at_least_100_microvolt_per_K": {"highest_power_factor_over_relaxation_time_1e10_W_per_m_K2_s": {"300 K": 3.1}, "doping_at_that_power_factor_per_cm3": {"300 K": 3e+19}, "seebeck_coefficient_at_that_power_factor_microvolt_per_K": {"300 K": -136}}, "gap_of_these_bands_eV": 5.5}, "ground_state": {"method": "r²SCAN", "program": "dft", "energy_above_hull_meV_per_atom": 1, "magnetic_order": "none"}, "notes_on_the_results": {"notes": ["The bands are r²SCAN's, corrected by a fit to HSE06's own levels at 46 k-points. Near the edges the fit misses a point that is left out of it by about 13 meV, on average.", "The bands have a gap of 5.50 eV, against a gap of 4.70 eV in r²SCAN with spin–orbit coupling.", "Within 0.3 eV of their bottom, the conduction bands have minima at Γ (one valley).", "A null Seebeck coefficient at one doping is where the Fermi level would lie over 0.5 eV beyond the gap, which wasn't calculated.", "The highest power factor is sought among the dopings of 10¹⁷ to 10²¹ per cm³ that give the coefficient the carriers' own sign, and leave the Fermi level within 0.5 eV of the gap. At 300 K its coefficient is under 100 μV/K in size, so the carriers' own conduction of heat would leave a poor thermoelectric."]}, "run_times": {"this_property": ["r²SCAN+SOC single point with band energies, 6 runs (23 atoms, 3×3×3 k-mesh): from 9 s (bands at 8 k-points) to 48 s (bands at 49 k-points) on 16 vCPUs (AMD EPYC), summing to 1.9 min.", "Gaussian-process model of a hybrid's correction to the bands, 4 runs: 1 to 2 s each on 4 vCPUs (Intel Xeon), summing to 7 s.", "HSE06+SOC single point with band energies, 6 runs (23 atoms, 3×3×3 k-mesh, light settings): from 81 s (bands at 6 k-points) to 99 s (bands at 9 k-points) on 32 vCPUs (AMD EPYC), summing to 8.9 min.", "BoltzTraP2, band interpolation and Boltzmann transport (23 atoms, 32 bands, 43 irreducible k-points): 8 s on 4 vCPUs (Intel Xeon).", "BoltzTraP2, band interpolation and search for valleys (23 atoms, 32 bands, 43 irreducible k-points): 3 s on 4 vCPUs (Intel Xeon).", "Together these used 5.3 vCPU-hours."]}}